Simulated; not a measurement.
{"formula": "BiCrTiO6", "space_group": "P4_2nm", "property": "band gap and magnetic moments under pressure", "method": {"name": "r²SCAN+U (U = 1 eV on Cr and 1.4 eV on Ti), from cells of slightly less and more volume with the shape and atoms relaxed, at 0 K", "program": "dft", "known_error": "In our tests of r²SCAN on nine mostly stiff crystals without moments, the gap's dE/d ln V was on average 1.0 eV from the measured one and its dE/dP 7 meV per GPa, though a soft crystal's error per GPa can be many times that, and those tests say nothing of a magnet's slopes."}, "notes": ["The slopes leave out spin–orbit coupling, which can change them.", "The remaining notes are on the crystal's structure and ground state.", "In our tests on oxides, the gap in r²SCAN with a U missed measured ones by 0.5 eV on average, and was about as often too wide as too narrow.", "r²SCAN+U can choose the wrong magnetic order, or give one to a crystal that really has none."], "structure": {"cell": {"a": 4.688, "c": 9.299}, "sites": [["Bi", "2a", 0, 0, 0], ["Cr", "2a", 0, 0, 0.3331], ["Ti", "2a", 0, 0, 0.6646], ["O", "4c", 0.1829, 0.1829, 0.5024], ["O", "4c", 0.1995, 0.1995, 0.8241], ["O", "4c", 0.2002, 0.2002, 0.1754]], "relaxed_in": "r²SCAN+U (U = 1 eV on Cr and 1.4 eV on Ti)", "starting_structure": "a calculated one from the Alexandria database"}, "values": {"gap_slope_with_pressure_meV_per_GPa": 9.4, "gap_slope_with_log_volume_eV": -1.83, "least_direct_gap_slope_with_log_volume_eV": -1.83, "log_moment_slope_with_log_volume": 0.21, "hydrostatic_bulk_modulus_GPa": 195}, "ground_state": {"method": "r²SCAN+U", "program": "dft", "energy_above_hull_meV_per_atom": 96, "band_gap_eV": 0.84, "band_gap_with_spin_orbit_eV": 0.87, "magnetic_order": "antiferromagnetic"}, "notes_on_the_results": {"notes": ["With 2% less and more volume (steps of 0.02 in ln V), and the shape and atoms relaxed, in the same magnetic order, the pressure changes by +4.10 and −3.69 GPa, which is a bulk modulus of 195 GPa. Each 1% of volume changes a by 0.41% and c by 0.18%.", "The r²SCAN+U gap changes by +38 meV when squeezed and by −35 meV when stretched, so dE/d ln V is −1.83 eV and dE/dP is 9.4 meV per GPa.", "The gap stays direct, so the least direct gap has nearly the same slope.", "The integral of the spin density's size, which is 0.35 μB per atom, changes by −0.41% when squeezed and by +0.44% when stretched, so d ln m/d ln V is 0.21."]}, "run_times": {"this_property": ["r²SCAN+U relaxation in a fixed cell, 5 runs (18 atoms, 192 k-points, spin-polarised): from 21 s (1 step) to 46 s (4 steps) on 16 vCPUs, summing to 2.8 min.", "r²SCAN+U single point with band energies, 3 runs (18 atoms, 192 k-points, spin-polarised): from 21 s (bands at 41 k-points) to 25 s (bands at 42 k-points) on 16 vCPUs (AMD EPYC), summing to 68 s.", "Together these used 63 vCPU-minutes."]}}